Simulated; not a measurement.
{"formula": "SnO", "space_group": "Pca2_1", "property": "one free layer's structure and bands, and the energy to peel it off the crystal", "method": {"name": "r²SCAN+rVV10, with HSE06 for the gap that is marked so", "program": "dft", "known_error": "In our tests its exfoliation energies lay within the wide scatter of measurements for three crystals and 35% under the one measurement for a fourth, the gaps of 11 monolayers were on average a fifth narrower than tunnelling spectra give on a substrate (which itself narrows them), and the ionisation energies of three dichalcogenides were within 0.15 eV of the usual values on a substrate, so that with the narrow gaps their affinities came out 0.4 to 0.6 eV too large, while wide-gap BN's ionisation energy was 1.5 eV too small. Those tests were all without HSE06."}, "notes": ["The layer's other figures leave out spin–orbit coupling.", "The layer was relaxed with about 14 Å of vacuum between its images, keeping its symmetry, and wasn't tested for distortions or unstable vibrations. Its cell is converged to about 0.3% by its stress, with any steps made between relaxations in fixed cells.", "The space group and the ground state are the bulk crystal's, as are the sizes of the errors in the later notes, though their warnings about the method hold for the layer too.", "The remaining notes are on the crystal's structure and ground state.", "The gap in r²SCAN+rVV10 is typically 20 to 30% too narrow, by our tests."], "caution": "Some of these results are doubtful; see the notes after them.", "values": {"exfoliation_energy_meV_per_Å2": 23.0, "exfoliation_energy_meV_per_atom": 78, "layer_band_gap_eV": 3.01, "layer_gap_is_direct": false, "layer_least_direct_gap_eV": 3.25, "layer_valence_top_at": "Γ", "layer_conduction_bottom_at": "a point 0.8 of the way from Γ to S", "layer_band_gap_hse06_eV": 3.53, "layer_band_gap_with_spin_orbit_eV": 2.97, "layer_ionisation_energy_eV": 5.63, "layer_electron_affinity_eV": 2.62, "layer_magnetic_order": "none", "layer_thickness_between_outermost_nuclei_Å": 2.58, "layer_strain_when_freed_percent": {"least": -0.4, "greatest": 1.6}, "layer_spacing_in_the_crystal_Å": 5.62, "shortest_contact_between_layers_Å": 3.9}, "structure": {"free_layer": {"layer_group_in_its_standard_setting": "pb2_1a", "cell": {"a": 5.051, "b": 5.428, "gamma": 90.0}, "columns": ["element", "x", "y", "height_Å"], "atoms": [["Sn", 0.0613, 0.9718, -1.288], ["Sn", 0.5613, 0.5282, -1.288], ["Sn", 0.0613, 0.4718, 1.288], ["Sn", 0.5613, 0.0282, 1.288], ["O", 0.4387, 0.8774, -0.551], ["O", 0.9387, 0.6226, -0.551], ["O", 0.4387, 0.3774, 0.551], ["O", 0.9387, 0.1226, 0.551]], "relaxed_in": "r²SCAN+rVV10"}, "bulk_crystal": {"cell": {"a": 5.343, "b": 5.617, "c": 5.07}, "sites": [["Sn", "4a", 0.0211, 0.2296, 0], ["O", "4a", 0.1267, 0.1008, 0.3729]], "relaxed_in": "r²SCAN+rVV10", "starting_structure": "a calculated one from the Alexandria database"}}, "ground_state": {"method": "r²SCAN+rVV10", "program": "dft", "energy_above_hull_meV_per_atom": 59, "magnetic_order": "none"}, "notes_on_the_results": {"notes": ["Where the edges lie is less sure than the gap, since other valleys may come close.", "In HSE06, by the DFT code, at the same positions and without spin–orbit coupling, the layer's gap is 3.53 eV, indirect by 0.25 eV. The crystal's gap in HSE06 is 2.26 eV.", "In the DFT code's r²SCAN+rVV10, the layer's gap is 2.97 eV with spin–orbit coupling and 3.01 eV without.", "The shortest contact between the crystal's layers is Sn–O, which may be partly a chemical bond, unlike those in the van der Waals crystals of our tests.", "The remaining notes are on the crystal's structure and ground state.", "Another structure of this formula, a measured one (COD 1100021) in space group P4/nmm, lies 20 meV per atom below the crystal."]}, "run_times": {"this_property": ["r²SCAN+rVV10 single point, 9 runs (8 atoms): from 7 s (5×5×5 k-mesh) to 17 s (25 k-points, cell with vacuum) on 4 vCPUs (AMD EPYC), summing to 92 s.", "r²SCAN+rVV10 relaxation in a fixed cell, 4 runs (8 atoms, 25 k-points, cell with vacuum): from 13 s (4 steps) to 16 s (5 steps) on 4 vCPUs (AMD EPYC), summing to 58 s.", "r²SCAN+rVV10 single point with band energies, 2 runs (8 atoms, bands at 48 k-points): 13 s (25 k-points, cell with vacuum) and 15 s (18 k-points) on 16 vCPUs (AMD EPYC).", "r²SCAN+rVV10 single point with band energies, 2 runs (8 atoms, bands at 30 k-points): 27 s (18 k-points) and 29 s (25 k-points, cell with vacuum) on 4 vCPUs (AMD EPYC).", "HSE06 single point with band energies, 2 runs (8 atoms): 23 s (12 k-points, bands at 3 k-points, cell with vacuum) and 27 s (54 k-points, bands at 6 k-points) on 16 vCPUs (AMD EPYC).", "r²SCAN+rVV10+SOC single point with band energies (8 atoms, 12 k-points, bands at 14 k-points, cell with vacuum): 15 s on 16 vCPUs (AMD EPYC).", "Together these used 39 vCPU-minutes."]}}